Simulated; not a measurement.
{"formula": "C4H12Cu3Mo2N2O10", "space_group": "P-1", "property": "band gap", "method": {"name": "HSE06, without phonons or spin–orbit coupling", "program": "dft", "known_error": "In our tests on nine magnetic oxides of copper, HSE06's gap was always wider than the measured one, by 1.4 eV on average."}, "notes": ["Whether the gap is direct is judged in the zone of the magnetic cell, which is twice as large as the crystal's primitive cell and folds its bands.", "Excitations within a partly filled d shell can absorb light far below this gap.", "The remaining notes are on the crystal's structure and ground state.", "r²SCAN binds monovalent Cu in oxides too weakly against divalent Cu and the metal, by about 0.1 eV for each Cu atom in our test against measurement. So it makes Cu₂O unstable against CuO and Cu, though the real one is stable.", "r²SCAN+U+rVV10 can choose the wrong magnetic order, or give one to a crystal that really has none."], "structure": {"cell": {"a": 5.643, "b": 5.658, "c": 9.355, "alpha": 95.13, "beta": 91.89, "gamma": 100.23}, "sites": [["N", "2i", 0.0943, 0.518, 0.6492], ["H", "2i", 0.0776, 0.824, 0.4379], ["H", "2i", 0.0923, 0.1934, 0.3231], ["H", "2i", 0.242, 0.2138, 0.5759], ["H", "2i", 0.2521, 0.637, 0.6386], ["H", "2i", 0.2904, 0.4033, 0.0953], ["H", "2i", 0.275, 0.4777, 0.3771], ["Cu", "1a", 0, 0, 0], ["Cu", "2i", 0.1253, 0.4631, 0.8569], ["Mo", "2i", 0.4692, 0.9451, 0.1843], ["C", "2i", 0.0906, 0.3002, 0.549], ["C", "2i", 0.1036, 0.3598, 0.3932], ["O", "2i", 0.1256, 0.3546, 0.0545], ["O", "2i", 0.141, 0.904, 0.168], ["O", "2i", 0.361, 0.8348, 0.9158], ["O", "2i", 0.427, 0.337, 0.8253], ["O", "2i", 0.4656, 0.929, 0.6412]], "relaxed_in": "r²SCAN+U+rVV10 (U = 2.7 eV on Mo)", "starting_structure": "a measured one from the Crystallography Open Database"}, "values": {"band_gap_eV": 3.5, "gap_type": "indirect, but nearly direct", "least_direct_gap_eV": 3.52, "sizes_of_the_largest_moments_within_atomic_spheres_μB": {"Cu": 0.75}}, "ground_state": {"method": "r²SCAN+U+rVV10", "program": "dft", "energy_above_hull_meV_per_atom": 199, "band_gap_eV": 1.1, "magnetic_order": "antiferromagnetic"}, "run_times": {"this_property": ["HSE06 single point with band energies (66 atoms, 16 k-points, bands at 4 k-points, spin-polarised): 2.0 min on 32 vCPUs (AMD EPYC)."]}}